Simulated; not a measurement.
{"formula": "Ca2Pd3Au4", "space_group": "Fmmm", "property": "relaxed structure and formation energy", "method": {"name": "r²SCAN", "program": "dft", "known_error": "On alloys and other crystals with few anions or none in our tests, it missed measured formation enthalpies by 0.05 eV per atom and volumes by 1.5% on average. Its competing phases and elements may have used any of our builds. Put on one zero, their energies agreed within 0.13 meV per atom in nine of ten, but about one magnetic run in fifty ended in another state."}, "notes": ["A learned potential took the relaxation's first steps, and DFT finished it. No distortion of lower symmetry was looked for, except any that an order of spins or orbitals brings, so the crystal may be unstable against one.", "In our tests the cohesive energies of 22 transition metals missed by 0.4 eV per atom on average, and a compound carries its elements' errors in proportion.", "The states at the Fermi level are averaged over about 0.1 eV.", "A label such as Pd1 counts that element's sites, in the structure's order.", "The formation energy is relative to fcc Ca, fcc Pd (ferromagnetic in r²SCAN, unlike the real metal; the moments lower that metal by about 10 meV per Pd atom) and fcc Au.", "Our list of phases has no other structure of this formula, so none was compared."], "values": {"formation_energy_eV_per_atom": -0.624, "energy_above_hull_meV_per_atom": 0, "cohesive_energy_eV_per_atom": 3.98, "band_gap_eV": 0.0, "states_at_fermi_level_per_eV_per_atom": 0.29, "unenhanced_sommerfeld_coefficient_mJ_per_K2_per_mol_of_atoms": 0.68, "density_g_per_cm3": 11.58, "volume_Å3_per_atom": 18.91, "magnetic_order": "none", "formation_energy_with_spin_orbit_eV_per_atom": -0.621, "band_gap_with_spin_orbit_eV": 0.0, "states_at_fermi_level_with_spin_orbit_per_eV_per_atom": 0.29, "dimensions_of_bonding": 3, "is_polar": false, "nearest_neighbours_Å": {"Pd–Pd": 2.67, "Au–Au": 2.74, "Ca–Au": 3.11}, "neighbours": {"Ca": "8 Au (4 at 3.11, 2 at 3.12 and 2 at 3.20 Å), 6 Pd (2 at 3.21 and 4 at 3.22 Å) and 1 Ca at 3.57 Å", "Pd1": "4 Pd at 2.68 Å, 4 Au at 2.78 Å and 4 Ca at 3.21 Å [icosahedron]", "Pd2": "4 Pd (2 at 2.67 and 2 at 2.68 Å), 4 Au at 2.82 Å and 4 Ca at 3.22 Å [icosahedron]", "Au": "6 Au at 2.74 to 3.45 Å, 3 Pd (1 at 2.78 and 2 at 2.82 Å) and 4 Ca (2 at 3.11, 1 at 3.12 and 1 at 3.20 Å)"}, "lowest_mixture_of_other_formulas": [{"formula": "Ca2Pd3Au3", "space_group": "Pmmm", "share_of_atoms": 0.667, "formation_energy_eV_per_atom": -0.647, "structure_is_from": "Alexandria"}, {"formula": "CaPd2Au4", "space_group": "I4/mmm", "share_of_atoms": 0.292, "formation_energy_eV_per_atom": -0.456, "structure_is_from": "OQMD"}, {"formula": "CaAu2", "space_group": "Imma", "share_of_atoms": 0.042, "formation_energy_eV_per_atom": -0.763, "structure_is_from": "the Materials Project"}], "energy_above_that_mixture_meV_per_atom": -29}, "structure": {"cell": {"a": 5.344, "b": 9.274, "c": 13.734}, "sites": [["Ca", "8i", 0, 0, 0.37], ["Pd", "4a", 0, 0, 0], ["Pd", "8e", 0.25, 0.25, 0], ["Au", "16m", 0, 0.1605, 0.1707]], "relaxed_in": "r²SCAN", "before_relaxation": {"source": "a calculated one from the Alexandria database", "space_group": "Fmmm", "cell": {"a": 5.394, "b": 9.394, "c": 13.833}, "sites": [["Ca", "8i", 0, 0, 0.371], ["Pd", "4a", 0, 0, 0], ["Pd", "8e", 0.25, 0.25, 0], ["Au", "16m", 0, 0.1606, 0.1708]]}}, "notes_on_the_results": {"notes": ["The values with spin–orbit coupling rest on a further run, with no atom moved. All the others leave it out. The coupling's change in the states at the Fermi level is only rough, above all near a band's edge, since its tetrahedra aren't corrected for the bands' curvature.", "The hull is built from a list of measured and predicted phases of these elements, in the same method. Most of those were relaxed by a learned potential and then loosely by DFT, which in a few left the potential's cell as it was. Where a further search of such a phase's structure and magnetic order ended lower and lowers the hull, that result counts.", "The relaxed crystal is itself among the listed phases, one from Alexandria.", "No lower state came from starting with parallel spins.", "Its electrons could fill whole bands, but these overlap the next by at least 1.62 eV."]}, "run_times": {"relaxation_and_ground_state": ["The learned potential PET-MAD, first guess at the structure, which DFT may not use (9 atoms): 13 s on 4 vCPUs (AMD EPYC).", "r²SCAN single point, 5 runs (9 atoms): from 5 s (192 k-points, light settings) to 20 s (600 k-points) on 4 vCPUs (Intel Xeon), summing to 58 s.", "r²SCAN relaxation (9 atoms, 245 k-points, 5 steps): 58 s on 4 vCPUs (Intel Xeon Platinum 8259CL).", "r²SCAN relaxation (9 atoms, 600 k-points, 4 steps): 17 s on 16 vCPUs (AMD EPYC).", "r²SCAN single point with band energies (9 atoms, 240 k-points, bands at 218 k-points): 30 s on 4 vCPUs (Intel Xeon 6975P-C).", "r²SCAN single point with density of states (9 atoms, 6×6×6 k-mesh, 12×12×12 k-mesh for the density of states): 14 s on 4 vCPUs (Intel Xeon 6975P-C).", "r²SCAN+SOC single point with density of states (9 atoms, 6×6×6 k-mesh, 12×12×12 k-mesh for the density of states): 62 s on 16 vCPUs (AMD EPYC).", "Together these used 33 vCPU-minutes."]}}